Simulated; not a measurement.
{"formula": "Rb5LiO2Te", "space_group": "P4/mmm", "property": "effective masses", "method": {"name": "r²SCAN+rVV10 without spin–orbit coupling or phonons, as the bare bands' conductivity masses, averaged over each edge's carriers at 300 K", "program": "The DFT code and BoltzTraP2 26.3.1"}, "notes": ["A carrier's mass is the harmonic mean over directions.", "The distance to the next band is the least at one k-point, among the states within 0.1 eV of the edge.", "Values are capped at 50 mₑ. A heavier mass is only rough, and the interpolation's noise can make it far too light.", "The remaining notes are on the crystal's structure and ground state.", "Without spin–orbit coupling, a narrow gap in r²SCAN+rVV10 of a compound of Sb, Te, Hg or Tl can be too wide as well as too narrow."], "caution": "Some of these results are doubtful; see the notes after them.", "structure": {"cell": {"a": 5.541, "c": 9.422}, "sites": [["Rb", "1a", 0, 0, 0], ["Rb", "4i", 0, 0.5, 0.2624], ["Li", "1b", 0, 0, 0.5], ["O", "2g", 0, 0, 0.3127], ["Te", "1c", 0.5, 0.5, 0]], "relaxed_in": "r²SCAN+rVV10", "starting_structure": "a calculated one from the Alexandria database"}, "values": {"electron_mass_mₑ": 0.44, "electron_masses_by_direction_mₑ": {"in the ab plane": 0.48, "along c": 0.37}, "electron_density_of_states_mass_mₑ": 0.42, "effective_density_of_conduction_states_at_300_K_per_cm3": 6.9e+18, "conduction_bottom_at": "Γ", "distance_to_the_next_conduction_band_eV": 1.93, "hole_mass_mₑ": 2.6, "hole_masses_by_direction_mₑ": {"in the ab plane": 1.7, "along c": "over 50"}, "hole_density_of_states_mass_mₑ": 8.3, "effective_density_of_valence_states_at_300_K_per_cm3": 6e+20, "valence_top_at": "Z", "distance_to_the_next_valence_band_eV": 0.0}, "ground_state": {"method": "r²SCAN+rVV10", "program": "dft", "energy_above_hull_meV_per_atom": 41, "magnetic_order": "none"}, "notes_on_the_results": {"notes": ["The valence band comes within 0.02 eV of its top at Γ too.", "Holes, whose edge lies at Z: 1.72 mₑ in the ab plane and 180 along c, with a harmonic mean of 2.57. Their band comes within 0.02 eV of that edge at Γ, where the gap counts as direct. Their density-of-states mass, with all bands and valleys, is 8.26 mₑ. Two bands meet at the edge, to within 5 meV.", "The gap of these bands, 1.02 eV, is well under HSE06's with spin–orbit coupling, 1.95, so their edges may be other states than the real ones, or have other shapes."], "on_the_method": {"known_error": "These bands' gap is far from HSE06's, which our tests don't cover, and a light band's mass can then be off by a factor of two or more."}}, "run_times": {"this_property": ["r²SCAN+rVV10 single point with band energies, 2 runs (9 atoms, 36 k-points): 9 s (bands at 1 k-point) and 11 s (bands at 30 k-points) on 4 vCPUs (Intel Xeon).", "r²SCAN+rVV10 single point with band energies, 5 runs (9 atoms, 36 k-points): from 5 s (bands at 128 k-points) to 8 s (bands at 320 k-points) on 16 vCPUs (AMD EPYC), summing to 32 s.", "BoltzTraP2, band interpolation and Boltzmann transport (9 atoms, 5 bands, 548 irreducible k-points): 14 s on 4 vCPUs (AMD EPYC).", "Together these used 11 vCPU-minutes."]}}